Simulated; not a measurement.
{"formula": "Sr4LaIn5", "space_group": "P4/mmm", "property": "relaxed structure and formation energy", "method": {"name": "r²SCAN", "program": "dft", "known_error": "On alloys and other crystals with few anions or none in our tests, it missed measured formation enthalpies by 0.05 eV per atom and volumes by 1.5% on average. Its competing phases and elements may have used any of our builds. Put on one zero, their energies agreed within 0.13 meV per atom in nine of ten, but about one magnetic run in fifty ended in another state."}, "notes": ["A learned potential took the relaxation's first steps, and DFT finished it. No distortion of lower symmetry was looked for, except any that an order of spins or orbitals brings, so the crystal may be unstable against one.", "The hull is built from a list of measured and predicted phases of these elements, in the same method. Most of those were relaxed by a learned potential and then loosely by DFT, which in a few left the potential's cell as it was.", "The states at the Fermi level are averaged over about 0.1 eV.", "A label such as Sr1 counts that element's sites, in the structure's order.", "The formation energy is relative to fcc Sr (ferromagnetic in r²SCAN, unlike the real metal; the moments lower that metal by about 8 meV per Sr atom), double hcp La and tetragonal In.", "Our list of phases has no other structure of this formula, so none was compared."], "structure": {"cell": {"a": 4.033, "c": 20.24}, "sites": [["Sr", "2g", 0, 0, 0.1975], ["Sr", "2g", 0, 0, 0.3991], ["La", "1a", 0, 0, 0], ["In", "1d", 0.5, 0.5, 0.5], ["In", "2h", 0.5, 0.5, 0.0941], ["In", "2h", 0.5, 0.5, 0.2983]], "relaxed_in": "r²SCAN", "before_relaxation": {"source": "a calculated one from the Alexandria database", "space_group": "P4/mmm", "cell": {"a": 4.052, "c": 20.195}, "sites": [["Sr", "2g", 0, 0, 0.1984], ["Sr", "2g", 0, 0, 0.3992], ["La", "1a", 0, 0, 0], ["In", "1d", 0.5, 0.5, 0.5], ["In", "2h", 0.5, 0.5, 0.0945], ["In", "2h", 0.5, 0.5, 0.299]]}}, "values": {"formation_energy_eV_per_atom": -0.558, "energy_above_hull_meV_per_atom": 25, "cohesive_energy_eV_per_atom": 2.87, "band_gap_eV": 0.0, "states_at_fermi_level_per_eV_per_atom": 0.48, "unenhanced_sommerfeld_coefficient_mJ_per_K2_per_mol_of_atoms": 1.13, "density_g_per_cm3": 5.37, "volume_Å3_per_atom": 32.91, "magnetic_order": "none", "dimensions_of_bonding": 3, "is_polar": false, "nearest_neighbours_Å": {"La–In": 3.43, "Sr–In": 3.51}, "neighbours": {"Sr1": "8 In (4 at 3.51 and 4 at 3.54 Å), 1 La at 4.00 Å and 5 Sr (4 at 4.03 and 1 at 4.08 Å)", "Sr2": "8 In at 3.51 Å and 6 Sr (4 at 4.03 and 2 at 4.08 Å)", "La": "8 In at 3.43 Å, 2 Sr at 4.00 Å and 4 La at 4.03 Å", "In1": "8 Sr at 3.51 Å", "In2": "4 La at 3.43 Å and 4 Sr at 3.54 Å", "In3": "8 Sr at 3.51 Å"}, "shortest_distances_of_other_pairs_Å": {"In–In": 3.81}, "lowest_mixture_of_other_formulas": [{"formula": "SrIn", "space_group": "Fdd2", "share_of_atoms": 0.8, "formation_energy_eV_per_atom": -0.564, "structure_is_from": "the Materials Project"}, {"formula": "LaIn", "space_group": "I4/mmm", "share_of_atoms": 0.2, "formation_energy_eV_per_atom": -0.66, "structure_is_from": "our own calculations"}], "energy_above_that_mixture_meV_per_atom": 25}, "notes_on_the_results": {"notes": ["The relaxed crystal is itself among the listed phases, one from Alexandria.", "No moments survive from a start with parallel spins."]}, "run_times": {"relaxation_and_ground_state": ["The learned potential PET-MAD, first guess at the structure, which DFT may not use (10 atoms): 16 s on 4 vCPUs (Intel Xeon).", "r²SCAN single point, 4 runs (10 atoms): from 13 s (98 k-points, light settings) to 24 s (288 k-points) on 4 vCPUs (AMD EPYC), summing to 74 s.", "r²SCAN relaxation (10 atoms, 128 k-points, 4 steps): 8 s on 16 vCPUs (AMD EPYC).", "r²SCAN single point with band energies (10 atoms, 128 k-points, bands at 96 k-points): 12 s on 16 vCPUs (AMD EPYC).", "Together these used 11 vCPU-minutes."]}}